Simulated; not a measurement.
{"formula": "RhInGa2", "space_group": "Cmcm", "property": "relaxed structure and formation energy", "method": {"name": "r²SCAN", "program": "dft", "known_error": "On alloys and other crystals with few anions or none in our tests, it missed measured formation enthalpies by 0.05 eV per atom and volumes by 1.5% on average. Its competing phases and elements may have used any of our builds. Put on one zero, their energies agreed within 0.13 meV per atom in nine of ten, but about one magnetic run in fifty ended in another state."}, "notes": ["A learned potential took the relaxation's first steps, and DFT finished it. No distortion of lower symmetry was looked for, except any that an order of spins or orbitals brings, so the crystal may be unstable against one.", "The hull is built from a list of measured and predicted phases of these elements, in the same method. Most of those were relaxed by a learned potential and then loosely by DFT, which in a few left the potential's cell as it was.", "In our tests the cohesive energies of 22 transition metals missed by 0.4 eV per atom on average, and a compound carries its elements' errors in proportion.", "The states at the Fermi level are averaged over about 0.1 eV.", "The formation energy is relative to fcc Rh, tetragonal In and α-Ga.", "Our list of phases has no other structure of this formula, so none was compared."], "values": {"formation_energy_eV_per_atom": -0.422, "energy_above_hull_meV_per_atom": 11, "cohesive_energy_eV_per_atom": 3.8, "band_gap_eV": 0.0, "states_at_fermi_level_per_eV_per_atom": 0.29, "unenhanced_sommerfeld_coefficient_mJ_per_K2_per_mol_of_atoms": 0.68, "density_g_per_cm3": 8.58, "volume_Å3_per_atom": 17.29, "magnetic_order": "none", "dimensions_of_bonding": 3, "is_polar": false, "nearest_neighbours_Å": {"Rh–Ga": 2.59, "Rh–In": 2.64}, "neighbours": {"Rh": "6 Ga (4 at 2.59 and 2 at 2.66 Å) and 3 In (1 at 2.64 and 2 at 2.73 Å)", "In": "3 Rh (1 at 2.64 and 2 at 2.73 Å) and 8 Ga at 3.11 Å", "Ga": "3 Rh (2 at 2.59 and 1 at 2.66 Å), 3 Ga (2 at 2.75 and 1 at 2.82 Å) and 4 In at 3.11 Å"}, "shortest_distances_of_other_pairs_Å": {"Rh–Rh": 3.62, "In–In": 3.62}, "lowest_mixture_of_other_formulas": [{"formula": "RhGa2", "space_group": "Pnma", "share_of_atoms": 0.75, "formation_energy_eV_per_atom": -0.578, "structure_is_from": "OQMD"}, {"formula": "In", "share_of_atoms": 0.25}], "energy_above_that_mixture_meV_per_atom": 11}, "structure": {"cell": {"a": 3.619, "b": 9.379, "c": 8.148}, "sites": [["Rh", "4c", 0, 0.227, 0.25], ["In", "4c", 0, 0.9452, 0.25], ["Ga", "8f", 0, 0.3544, 0.5422]], "relaxed_in": "r²SCAN", "before_relaxation": {"source": "a calculated one from the Alexandria database", "space_group": "Cmcm", "cell": {"a": 3.631, "b": 9.516, "c": 8.249}, "sites": [["Rh", "4c", 0, 0.2267, 0.25], ["In", "4c", 0, 0.9451, 0.25], ["Ga", "8f", 0, 0.3558, 0.5418]]}}, "notes_on_the_results": {"notes": ["No moments survive from a start with parallel spins."]}, "run_times": {"relaxation_and_ground_state": ["The learned potential PET-MAD, first guess at the structure, which DFT may not use (8 atoms): 12 s on 4 vCPUs (AMD EPYC).", "r²SCAN single point, 4 runs (8 atoms): from 8 s (80 k-points, spin-polarised) to 95 s (240 k-points, spin-polarised, light settings) on 4 vCPUs (Intel Xeon), summing to 2.1 min.", "r²SCAN relaxation, 2 runs (8 atoms): 22 s (640 k-points, 5 steps) and 24 s (288 k-points, 7 steps) on 16 vCPUs (Intel Xeon).", "r²SCAN single point with band energies (8 atoms, 384 k-points, bands at 270 k-points): 10 s on 16 vCPUs (Intel Xeon).", "Together these used 24 vCPU-minutes."]}}